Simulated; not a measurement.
{"formula": "LaPt", "space_group": "Cmcm", "property": "relaxed structure and ground state", "method": {"name": "vdW-DF-cx", "program": "VASP 6.6.1", "in_general": "The crystal is relaxed with density functional theory in VASP, a plane-wave PAW code, using vdW-DF-cx, a nonlocal van der Waals functional, with spin. DFT starts from a learned potential's guess (PET-MAD or PET-OMat) where that lies near the starting structure, and from the starting structure too where the guess goes far. A few collinear magnetic orders are tried wherever a moment survives, and the relaxation keeps the starting symmetry unless such an order lowers it. All this is at 0 K, for perfectly ordered crystals, without zero-point energy, spin–orbit coupling or a Hubbard U. VASP gives the energies, forces and stresses, and our own optimiser moves the atoms and the cell, with the stress corrected for the finite cutoff."}, "values": {"volume_Å3_per_atom": 24.45, "density_g_per_cm3": 11.34, "formation_energy_eV_per_atom": -1.145, "band_gap_eV": 0.0, "magnetic_order": "none"}, "structure": {"cell": {"a": 3.93, "b": 11.012, "c": 4.52}, "sites": [["La", "4c", 0, 0.1353, 0.25], ["Pt", "4c", 0, 0.4083, 0.25]], "relaxed_in": "vdW-DF-cx", "starting_structure": "a calculated one from the Materials Project", "before_relaxation": {"space_group": "Cmcm", "cell": {"a": 3.985, "b": 11.166, "c": 4.546}, "sites": [["La", "4c", 0, 0.1356, 0.25], ["Pt", "4c", 0, 0.4088, 0.25]]}}, "notes_on_the_results": {"notes": ["Relaxed LaPt: space group Cmcm, 4 atoms in the primitive cell, 24.45 Å³ per atom, 11.34 g/cm³", "Neighbours: La has 7 Pt (1 at 3.01, 4 at 3.03 and 2 at 3.18 Å) and 8 La (2 at 3.74, 4 at 3.92 and 2 at 3.93 Å). Pt has 7 La (1 at 3.01, 4 at 3.03 and 2 at 3.18 Å) and 2 Pt at 3.03 Å.", "Formation energy: −1.145 eV per atom, from double hcp La (space group P6_3/mmc) and fcc Pt (space group Fm-3m).", "Magnetism: no moments. No lower state came from starting with parallel or opposed spins.", "Band gap (vdW-DF-cx): none, so it is a metal. The density of states at the Fermi level, averaged over about 0.1 eV, is 0.72 per eV per atom."]}, "run_times": {"this_calculation": ["VASP, vdW-DF-cx single point, 8 runs (light settings): from 39 s (4 atoms, 240 k-points) to 1.8 min (8 atoms, 120 k-points, spin-polarised) on 16 vCPUs, summing to 9.7 min.", "The learned potential PET-OMat, finite-difference Hessian to precondition DFT's relaxation, 2 runs (4 atoms): 8 to 10 s each on 4 vCPUs (Intel Xeon).", "VASP, vdW-DF-cx relaxation, 2 runs (4 atoms): 2.9 min (200 k-points, 5 steps) and 6.3 min (1,200 k-points, 4 steps) on 16 vCPUs (AMD EPYC).", "VASP, vdW-DF-cx single point with band energies (4 atoms, 480 k-points, bands at 214 k-points): 2.3 min on 16 vCPUs (AMD EPYC).", "Together these used 5.7 vCPU-hours."]}}